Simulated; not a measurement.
{"formula": "Ca2MgAu2", "space_group": "P4/mbm", "property": "plasma frequency and Fermi velocity", "method": {"name": "r²SCAN", "program": "The DFT code and BoltzTraP2 26.3.1", "known_error": "In our tests on 28 metals, its plasma frequencies missed the measured ones by 13% in the median and were mostly too high, most of all in the magnets Fe and FeSn, at 1.7 and 2.6 times the measured."}, "notes": ["BoltzTraP2 interpolated the bands from 567 irreducible k-points. The sums over the Fermi surface are at 300 K, without spin–orbit coupling. The plasma frequency is Drude's, unscreened. All electrons are taken to have one mean free path λ, which isn't calculated. Correlations that make electrons heavier are left out."], "values": {"plasma_frequency_eV": 4.9, "rms_fermi_velocity_1e5_m_per_s": 6.68, "resistivity_times_mean_free_path_1e-16_ohm_m2": 15.0, "lowest_plasma_frequency_eV": 4.65, "highest_plasma_frequency_eV": 5.02, "resistivity_times_mean_free_path_along_best_axis_1e-16_ohm_m2": 14.5, "resistivity_times_mean_free_path_along_worst_axis_1e-16_ohm_m2": 16.0}, "structure": {"cell": {"a": 7.673, "c": 4.159}, "sites": [["Ca", "4g", 0.1673, 0.6673, 0], ["Mg", "2b", 0, 0, 0.5], ["Au", "4h", 0.365, 0.865, 0.5]], "relaxed_in": "r²SCAN", "starting_structure": "a calculated one from the Alexandria database"}, "ground_state": {"method": "r²SCAN", "program": "dft", "energy_above_hull_meV_per_atom": 39, "magnetic_order": "none"}, "notes_on_the_results": {"notes": ["The plasma frequency is 5.02 eV in the ab plane and 4.65 along c, with a root mean square of 4.90. On their own k-mesh, these sums have 0.50 states per eV and atom at the Fermi level.", "The resistivity times λ is 14.5 × 10⁻¹⁶ Ω m² in the ab plane and 16.0 along c, with a harmonic mean of 15.0."]}, "run_times": {"this_property": ["r²SCAN single point with band energies (10 atoms, 180 k-points, bands at 42 k-points): 17 s on 4 vCPUs (AMD EPYC).", "r²SCAN single point with band energies, 6 runs (10 atoms, 180 k-points): from 10 s (bands at 224 k-points) to 18 s (bands at 320 k-points) on 16 vCPUs, summing to 84 s.", "BoltzTraP2, band interpolation and Boltzmann transport, 4 runs (10 atoms, 7 bands): from 9 s (96 irreducible k-points) to 12 s (567 irreducible k-points) on 4 vCPUs (Intel Xeon), summing to 41 s.", "Together these used 26 vCPU-minutes."]}}